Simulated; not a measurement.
{"formula": "Sc3P2S", "space_group": "Immm", "property": "plasma frequency and Fermi velocity", "method": {"name": "r²SCAN", "program": "The DFT code and BoltzTraP2 26.3.1", "known_error": "In our tests on 28 metals, its plasma frequencies missed the measured ones by 13% in the median and were mostly too high, most of all in the magnets Fe and FeSn, at 1.7 and 2.6 times the measured."}, "notes": ["BoltzTraP2 interpolated the bands from 766 irreducible k-points. The sums over the Fermi surface are at 300 K, without spin–orbit coupling. The plasma frequency is Drude's, unscreened. All electrons are taken to have one mean free path λ, which isn't calculated. Correlations that make electrons heavier are left out."], "values": {"plasma_frequency_eV": 4.36, "rms_fermi_velocity_1e5_m_per_s": 7.15, "resistivity_times_mean_free_path_1e-16_ohm_m2": 18.8, "lowest_plasma_frequency_eV": 4.15, "highest_plasma_frequency_eV": 4.6, "resistivity_times_mean_free_path_along_best_axis_1e-16_ohm_m2": 17.4, "resistivity_times_mean_free_path_along_worst_axis_1e-16_ohm_m2": 20.7}, "structure": {"cell": {"a": 3.736, "b": 5.281, "c": 11.208}, "sites": [["Sc", "2a", 0, 0, 0], ["Sc", "4i", 0, 0, 0.3288], ["P", "4j", 0.5, 0, 0.1656], ["S", "2d", 0.5, 0, 0.5]], "relaxed_in": "r²SCAN", "starting_structure": "a calculated one from the Open Quantum Materials Database"}, "ground_state": {"method": "r²SCAN", "program": "dft", "energy_above_hull_meV_per_atom": 0, "magnetic_order": "none"}, "notes_on_the_results": {"notes": ["The plasma frequency is 4.60 eV along b, 4.33 along c and 4.15 along a, with a root mean square of 4.36. On their own k-mesh, these sums have 0.26 states per eV and atom at the Fermi level.", "The resistivity times λ is 17.4 × 10⁻¹⁶ Ω m² along b, 18.5 along c and 20.7 along a, with a harmonic mean of 18.8."]}, "run_times": {"this_property": ["r²SCAN single point with band energies (6 atoms, 432 k-points, bands at 112 k-points): 12 s on 4 vCPUs (AMD EPYC).", "r²SCAN single point with band energies, 4 runs (6 atoms, 432 k-points): from 7 s (bands at 308 k-points) to 16 s (bands at 766 k-points) on 16 vCPUs (AMD EPYC), summing to 37 s.", "BoltzTraP2, band interpolation and Boltzmann transport, 3 runs (6 atoms, 3 bands): from 5 s (308 irreducible k-points) to 9 s (766 irreducible k-points) on 4 vCPUs (AMD EPYC), summing to 20 s.", "Together these used 12 vCPU-minutes."]}}